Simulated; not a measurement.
{"material": "amorphous Mg₀.₆P₀.₄O₁.₆ on GaN", "family": "amorphous insulators on GaN and silicon carbide", "design": {"channel": "GaN", "host": "Mg", "guest": "P", "share": 0.4, "nitrogen": 0}, "what": "one cell of amorphous Mg₀.₆P₀.₄O₁.₆", "formula": "Mg27O72P18", "method": "Quenched from the melt with the learned potential PET-MAD, which also gave the vibrations, and relaxed with its cell in r²SCAN (our DFT code). The gap with vibrations is from one snapshot, so its difference from the gap at rest is noisy. A gap is at Γ. It passes over one filled level for every 20 anions, and up to as many empty ones that are spread over fewer than ten atoms. The optical permittivity is from r²SCAN in VASP.", "check_against_measurements": {"summary": "Barriers for holes were compared with 18 photoemission values from three groups, mostly of simple oxides on GaN. A change of insulator within one group's values was 0.63 eV off, against 1.03 eV for predicting no change, but among the metal oxides alone it was hardly better than predicting no change. Barriers for electrons failed the same check (1.6 eV off, no better than no change), and oxynitrides, the interface's own dipole and the other properties are unchecked.", "properties": {"barrier for holes": {"bar": "missed, with an error in a change of 0.63 eV, where 0.5 was allowed and predicting no change gives 1.03", "least_change_taken_as_resolved": "0.65 eV"}}, "failed": {"barrier for electrons": "an error in a change of 1.63 eV, against a bar of 0.50 and 1.60 for predicting no change"}}, "known_limit": "Against 12 measured cases on GaN and SiC, ten of this method's conduction edges were within about 0.8 eV, as often high as low. MgO's was about 3 eV too low, and that of an oxide of Al and Ti 1.5 eV too high. So a change in the barrier for electrons between insulators was no better than predicting none.", "caveats": ["By our own rule, a cell is partly crystallised if its cations' strongest Bragg peak is over half a perfect crystal's. Glassy ones have 0.15 to 0.4 of it, and some lie between.", "The hybrid's gaps of these glasses can miss those of real films by about 2 eV either way. Silica's is 9.9 eV against a measured 8.9 (Afanas'ev and Stesmans, 2000), and MgO's barriers on GaN are 2.3 eV for holes and 0.1 for electrons, against a measured 1.2 and 2.8 (Supardan and colleagues, 2019)."], "quench_ps": 15.0, "partly_crystallised": false, "density_g_cm3": 2.54, "optical_permittivity_zz": 2.303, "gap_ev": {"r2scan": 5.0, "hse06": 6.115, "dielectric_dependent_pbe0": 8.739, "dielectric_dependent_pbe0_with_vibrations": 8.439}, "cations": {"Mg": {"anions_around": 4.667, "median_bond_angstrom": 2.025}, "P": {"anions_around": 4.0, "median_bond_angstrom": 1.534}}, "largest_force_left_ev_angstrom": 0.061, "structure_from_learned_potential": {"lattice_angstrom": [[11.561, 0.0, 0.0], [0.0, 11.561, 0.0], [0.0, 0.0, 11.561]], "sites_fractional": [["O", 0.7755, 0.1308, 0.3828], ["O", 0.9669, 0.7009, 0.6993], ["O", 0.5982, 0.7237, 0.71], ["O", 0.0376, 0.7638, 0.9031], ["Mg", 0.1123, 0.2642, 0.3451], ["Mg", 0.0904, 0.4665, 0.9679], ["Mg", 0.4288, 0.8671, 0.9954], ["Mg", 0.708, 0.2147, 0.2504], ["O", 0.1805, 0.1066, 0.2725], ["O", 0.8226, 0.1412, 0.6868], ["O", 0.0465, 0.0202, 0.0756], ["Mg", 0.1236, 0.1802, 0.0508], ["P", 0.3054, 0.474, 0.3939], ["O", 0.8803, 0.5483, 0.5061], ["Mg", 0.1099, 0.899, 0.9756], ["P", 0.8289, 0.1281, 0.8209], ["Mg", 0.6574, 0.1568, 0.5102], ["O", 0.0622, 0.482, 0.1433], ["O", 0.7683, 0.8478, 0.6546], ["Mg", 0.7251, 0.4732, 0.2084], ["O", 0.7837, 0.6211, 0.3293], ["Mg", 0.8338, 0.3812, 0.4586], ["O", 0.3636, 0.8226, 0.2514], ["Mg", 0.4771, 0.3374, 0.0984], ["O", 0.9999, 0.637, 0.3422], ["O", 0.2487, 0.5605, 0.9542], ["Mg", 0.2909, 0.585, 0.7895], ["P", 0.2601, 0.7957, 0.177], ["O", 0.1423, 0.8131, 0.2292], ["O", 0.5651, 0.5319, 0.8647], ["O", 0.9733, 0.3932, 0.3277], ["O", 0.4323, 0.9168, 0.5685], ["O", 0.3595, 0.202, 0.8273], ["Mg", 0.9151, 0.5246, 0.6777], ["O", 0.4067, 0.4974, 0.0894], ["O", 0.6287, 0.7671, 0.3918], ["O", 0.8054, 0.8903, 0.0529], ["O", 0.4221, 0.6891, 0.9985], ["O", 0.1199, 0.309, 0.9415], ["Mg", 0.74, 0.8664, 0.4769], ["P", 0.4751, 0.1615, 0.2882], ["P", 0.672, 0.4628, 0.8311], ["O", 0.5197, 0.1139, 0.638], ["P", 0.0628, 0.0412, 0.7679], ["O", 0.6847, 0.7038, 0.0379], ["O", 0.2138, 0.4072, 0.3245], ["O", 0.6899, 0.3133, 0.5502], ["O", 0.6176, 0.5642, 0.4675], ["P", 0.7028, 0.8275, 0.0041], ["O", 0.8498, 0.2492, 0.8678], ["P", 0.3531, 0.438, 0.6335], ["Mg", 0.5015, 0.2465, 0.7404], ["P", 0.2506, 0.0841, 0.3835], ["O", 0.4064, 0.2518, 0.226], ["O", 0.7174, 0.3654, 0.3293], ["O", 0.8778, 0.9752, 0.486], ["O", 0.5964, 0.595, 0.2491], ["O", 0.7705, 0.4658, 0.9162], ["P", 0.8932, 0.0711, 0.3977], ["Mg", 0.581, 0.5786, 0.6363], ["O", 0.9436, 0.0513, 0.8448], ["P", 0.8941, 0.6417, 0.4148], ["O", 0.406, 0.559, 0.6578], ["Mg", 0.8794, 0.0381, 0.1032], ["O", 0.6287, 0.4054, 0.0883], ["O", 0.0281, 0.553, 0.8318], ["O", 0.0396, 0.2657, 0.1768], ["O", 0.6348, 0.3344, 0.8042], ["P", 0.0548, 0.683, 0.8005], ["O", 0.9199, 0.3611, 0.6194], ["O", 0.6289, 0.9854, 0.5178], ["O", 0.2669, 0.8567, 0.0586], ["Mg", 0.773, 0.3158, 0.6921], ["Mg", 0.5784, 0.5687, 0.0362], ["O", 0.2751, 0.6006, 0.3772], ["O", 0.5409, 0.2093, 0.3926], ["Mg", 0.6268, 0.0815, 0.0265], ["O", 0.9286, 0.0212, 0.2794], ["O", 0.4493, 0.3518, 0.6179], ["O", 0.3874, 0.0658, 0.3431], ["O", 0.8752, 0.7603, 0.4678], ["O", 0.0346, 0.9639, 0.668], ["Mg", 0.1355, 0.5681, 0.2764], ["Mg", 0.9743, 0.2058, 0.6079], ["P", 0.6706, 0.8261, 0.7382], ["Mg", 0.3774, 0.883, 0.411], ["Mg", 0.7709, 0.3188, 0.0114], ["Mg", 0.2019, 0.2706, 0.8071], ["O", 0.2876, 0.1458, 0.0268], ["O", 0.7213, 0.8257, 0.8623], ["O", 0.269, 0.4425, 0.5279], ["P", 0.3376, 0.598, 0.0441], ["Mg", 0.0836, 0.9733, 0.2327], ["O", 0.0915, 0.164, 0.7223], ["O", 0.8661, 0.3985, 0.1345], ["Mg", 0.5811, 0.3797, 0.4345], ["O", 0.4972, 0.1992, 0.9904], ["O", 0.5934, 0.9022, 0.0232], ["O", 0.5836, 0.933, 0.7291], ["O", 0.4221, 0.0123, 0.9173], ["O", 0.1539, 0.0009, 0.8502], ["Mg", 0.9365, 0.8448, 0.6098], ["P", 0.9829, 0.3849, 0.1947], ["O", 0.7625, 0.1632, 0.0984], ["O", 0.5632, 0.1001, 0.2117], ["O", 0.2623, 0.656, 0.1468], ["P", 0.386, 0.1361, 0.9428], ["O", 0.7231, 0.5056, 0.7116], ["O", 0.2345, 0.1877, 0.4596], ["P", 0.6444, 0.6406, 0.3614], ["P", 0.5336, 0.9862, 0.6106], ["O", 0.2721, 0.4163, 0.7372], ["O", 0.1779, 0.6946, 0.7531], ["O", 0.429, 0.4396, 0.3824], ["O", 0.227, 0.9626, 0.4263], ["O", 0.9827, 0.1621, 0.4408], ["O", 0.727, 0.0688, 0.8753]]}, "structure_after_r2scan": {"lattice_angstrom": [[11.293, -0.223, 0.002], [-0.223, 11.392, -0.365], [0.002, -0.365, 12.036]], "sites_fractional": [["O", 0.7358, 0.114, 0.3577], ["O", 0.041, 0.6315, 0.6998], ["O", 0.5426, 0.711, 0.719], ["O", 0.0284, 0.7762, 0.8554], ["Mg", 0.0915, 0.2396, 0.3215], ["Mg", 0.1335, 0.4452, 0.9601], ["Mg", 0.4226, 0.8844, 0.007], ["Mg", 0.7014, 0.2219, 0.2339], ["O", 0.1527, 0.0722, 0.2797], ["O", 0.7981, 0.1363, 0.6874], ["O", 0.0333, 0.0114, 0.0602], ["Mg", 0.1099, 0.1636, 0.0189], ["P", 0.3427, 0.541, 0.4383], ["O", 0.9445, 0.5241, 0.5018], ["Mg", 0.1054, 0.8979, 0.9581], ["P", 0.8031, 0.1383, 0.8151], ["Mg", 0.6304, 0.1549, 0.4914], ["O", 0.1033, 0.4659, 0.1226], ["O", 0.7507, 0.8014, 0.6796], ["Mg", 0.7537, 0.4762, 0.2204], ["O", 0.8447, 0.6258, 0.3535], ["Mg", 0.8481, 0.3633, 0.4617], ["O", 0.33, 0.827, 0.2587], ["Mg", 0.4757, 0.3628, 0.1125], ["O", 0.0632, 0.6583, 0.381], ["O", 0.2937, 0.522, 0.9576], ["Mg", 0.3864, 0.6217, 0.8215], ["P", 0.2417, 0.7971, 0.1677], ["O", 0.1124, 0.7973, 0.1993], ["O", 0.525, 0.524, 0.873], ["O", 0.0277, 0.4075, 0.2995], ["O", 0.4481, 0.8893, 0.5484], ["O", 0.3426, 0.1899, 0.8304], ["Mg", 0.0309, 0.4681, 0.6343], ["O", 0.448, 0.5394, 0.1051], ["O", 0.6947, 0.7779, 0.4129], ["O", 0.8078, 0.8916, 0.0221], ["O", 0.4147, 0.7077, 0.9824], ["O", 0.111, 0.2858, 0.9177], ["Mg", 0.7897, 0.8735, 0.5217], ["P", 0.4541, 0.1922, 0.2799], ["P", 0.6294, 0.4582, 0.8198], ["O", 0.5055, 0.1, 0.6209], ["P", 0.0291, 0.0315, 0.7628], ["O", 0.6765, 0.7102, 0.0444], ["O", 0.2916, 0.5084, 0.3252], ["O", 0.6911, 0.3098, 0.54], ["O", 0.6777, 0.5742, 0.4855], ["P", 0.6888, 0.8317, 0.0055], ["O", 0.8247, 0.2665, 0.8563], ["P", 0.3012, 0.4245, 0.6369], ["Mg", 0.4669, 0.2304, 0.7225], ["P", 0.2412, 0.0828, 0.3781], ["O", 0.3877, 0.2899, 0.2328], ["O", 0.7438, 0.3638, 0.3287], ["O", 0.8867, 0.0113, 0.4711], ["O", 0.6457, 0.5973, 0.2804], ["O", 0.7246, 0.4687, 0.911], ["P", 0.8647, 0.0818, 0.3691], ["Mg", 0.5554, 0.5725, 0.6083], ["O", 0.9213, 0.0699, 0.8452], ["P", 0.9504, 0.6402, 0.445], ["O", 0.3873, 0.5226, 0.6829], ["Mg", 0.8666, 0.0453, 0.0819], ["O", 0.6443, 0.4062, 0.1078], ["O", 0.0577, 0.5648, 0.8908], ["O", 0.0394, 0.2508, 0.1546], ["O", 0.5989, 0.3272, 0.7846], ["P", 0.0952, 0.6631, 0.8188], ["O", 0.9257, 0.3324, 0.6098], ["O", 0.6543, 0.9827, 0.5341], ["O", 0.2583, 0.8668, 0.0623], ["Mg", 0.7667, 0.3252, 0.6847], ["Mg", 0.6137, 0.5516, 0.0275], ["O", 0.3398, 0.6704, 0.4716], ["O", 0.5237, 0.2349, 0.3854], ["Mg", 0.6055, 0.0972, 0.0154], ["O", 0.9017, 0.0208, 0.2583], ["O", 0.3609, 0.3089, 0.6272], ["O", 0.3696, 0.0876, 0.3176], ["O", 0.9184, 0.7447, 0.5243], ["O", 0.9798, 0.9336, 0.6848], ["Mg", 0.1428, 0.5563, 0.271], ["Mg", 0.9425, 0.1635, 0.5834], ["P", 0.6353, 0.8083, 0.7448], ["Mg", 0.3376, 0.8345, 0.43], ["Mg", 0.7689, 0.3301, 0.0075], ["Mg", 0.1825, 0.2476, 0.7801], ["O", 0.2774, 0.1419, 0.0274], ["O", 0.6633, 0.8157, 0.8701], ["O", 0.2537, 0.4689, 0.5224], ["P", 0.3577, 0.6044, 0.0424], ["Mg", 0.0508, 0.9555, 0.2066], ["O", 0.0662, 0.1373, 0.6949], ["O", 0.8881, 0.408, 0.1279], ["Mg", 0.6067, 0.3952, 0.4275], ["O", 0.4805, 0.2355, 0.9922], ["O", 0.5905, 0.9136, 0.0457], ["O", 0.5743, 0.9268, 0.7206], ["O", 0.4395, 0.0306, 0.9336], ["O", 0.1284, 0.0089, 0.8412], ["Mg", 0.9358, 0.7686, 0.6947], ["P", 0.0103, 0.3813, 0.1722], ["O", 0.7563, 0.172, 0.0848], ["O", 0.5416, 0.1395, 0.1953], ["O", 0.262, 0.6585, 0.1289], ["P", 0.3785, 0.1502, 0.9471], ["O", 0.6757, 0.5077, 0.7115], ["O", 0.214, 0.2009, 0.4351], ["P", 0.7039, 0.649, 0.3857], ["P", 0.5398, 0.9722, 0.6004], ["O", 0.1849, 0.4082, 0.7027], ["O", 0.2279, 0.6917, 0.8137], ["O", 0.4634, 0.4919, 0.464], ["O", 0.2418, 0.9759, 0.4439], ["O", 0.9399, 0.1984, 0.3999], ["O", 0.701, 0.0782, 0.8708]]}, "run_times": ["r²SCAN and HSE06 on the channel's crystal in our DFT code (4 atoms): 11 s on 16 vCPUs (Intel Xeon).", "melt, quench and vibrations of the glass with PET-MAD, 6 runs (117 atoms): 2,552 to 2,746 s each on 4 vCPUs (AMD EPYC).", "r²SCAN relaxation of the glass in our DFT code, 6 runs (117 atoms): 123 to 1,277 s each on 16 vCPUs (AMD EPYC, Intel Xeon).", "levels of the glass in our DFT code, once with HSE06 and twice with dielectric-dependent PBE0, 6 runs (117 atoms): 252 to 378 s each on 16 vCPUs (AMD EPYC, Intel Xeon).", "melt and quench of the insulator on the channel with PET-MAD, 10 runs (307 atoms): 865 to 2,162 s each on 16 vCPUs (AMD EPYC, Intel Xeon).", "r²SCAN relaxation of the stack in our DFT code, 10 runs (397 atoms): 474 to 1,137 s each on 16 vCPUs (Intel Xeon)."]}